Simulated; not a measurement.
{"formula": "Mg2Au3Ga", "space_group": "P-3m1", "property": "optical response and colour of a metal", "method": {"name": "r²SCAN", "program": "dft", "known_error": "In our tests on 21 metals, its reflectance near 633 nm missed the measured one by 4 percentage points in the median, but by 19 to 28 in copper, TiN and AuAl₂, and in an earlier test by 38 in VN."}, "notes": ["The spectrum is that of independent particles, without local fields or spin–orbit coupling. The free electrons' damping isn't calculated, but taken as 0.1 eV. The transitions between bands are smeared by 0.1 eV, and their lifetimes, which would smooth peaks and dips, are left out.", "A reflectance is a flat surface's at normal incidence, and the colour is that of its mirror reflection in daylight. They and ε are means over polarisations. The film is free-standing and has that mean ε, and the sunlight is AM1.5G. The sphere is far smaller than the wavelength, and a value for a range is a mean over photon energy.", "r²SCAN puts the filled d bands of Au too high, so any transitions from them begin too low, in a true metal by some tenths of an eV.", "The lowest plasmon is taken as the first energy at which ε₁ rises through zero with an ε₂ under 2, or under 5 if that zero is sharp."], "values": {"unscreened_plasma_energy_of_free_electrons_eV": 6.92, "least_unscreened_plasma_energy_over_polarisations_eV": 6.35, "polarisation_of_plasmon_and_onset": "across c", "lowest_plasmon_eV": null, "interband_onset_eV": null, "reflectance_percent": {"450 nm": 82, "550 nm": 82, "633 nm": 79, "650 nm": 78}, "permittivity_at_633_nm": {"ε1": -27, "ε2": 27}, "interband_ε2": {"0.5 eV": 105, "0.75 eV": 70, "1 eV": 45, "1.25 eV": 32, "1.5 eV": 34, "2 eV": 24, "3 eV": 5.5, "5 eV": 3.3}, "plasmonic_quality_−ε1/ε2_at_633_nm": 1.0, "colour_CIELAB": {"L*": 92, "a*": -1, "b*": 0, "C*": 1}, "sunlight_absorbed_by_an_opaque_piece_percent": 19, "daylight_through_a_10_nm_film_percent": 17, "width_of_hyperbolic_range_eV": 0.0, "absorption_of_a_small_sphere_in_water_um2_per_um3": {"400 to 700 nm": 8.5, "700 to 1350 nm": 2.5}, "mean_interband_ε2_from_800_to_2500_nm": 52}, "structure": {"cell": {"a": 4.586, "c": 11.311}, "sites": [["Mg", "1a", 0, 0, 0], ["Mg", "1b", 0, 0, 0.5], ["Mg", "2d", "1/3", "2/3", 0.1647], ["Au", "2c", 0, 0, 0.2488], ["Au", "2d", "1/3", "2/3", 0.4122], ["Au", "2d", "1/3", "2/3", 0.9134], ["Ga", "2d", "1/3", "2/3", 0.6645]], "relaxed_in": "r²SCAN", "starting_structure": "a calculated one from the Alexandria database"}, "ground_state": {"method": "r²SCAN", "program": "dft", "energy_above_hull_meV_per_atom": 47, "magnetic_order": "none"}, "notes_on_the_results": {"notes": ["The free electrons' plasma energy is 6.92 eV (7.2 across c and 6.3 along c). The plasmon is given for light polarised across c, where the crystal conducts best. That polarisation's ε₁ first rises through zero at 8.99 eV, but with an ε₂ of 2.4 that is too damped to count as a plasmon. With such a loss a zero counts only if its width is under a fifth of its energy, and this one's width is more than that energy. That polarisation has no plasmon up to 21 eV.", "Up to 8 eV, the mean ε₂ of the transitions between bands has a local peak of 3.4 at 5.8 eV. For light polarised across c, the ε₂ of the transitions between bands is already over 1 at 0.3 eV, the lowest energy that is looked at, so no onset is given.", "Between 0.5 and 5 eV, a small sphere of it in water absorbs with its most prominent peak at 4.40 eV, where its cross-section for each volume is 179 μm² per μm³ and ε is −3.3 + 2.6i. The sphere's plasmon needs ε₁ near −3.5 and a small ε₂."]}, "run_times": {"this_property": ["r²SCAN single point with independent-particle optics (12 atoms, 400 k-points, 154 bands, k·p interpolation between the k-points): 1.9 min on 4 vCPUs (AMD EPYC)."]}}